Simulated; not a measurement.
{"fragment": "CoCl2", "formula": "CoCl2", "covered_by": "H*, 12 in the cell, or 10.8 a nm²", "face": "CoSi₂(111)", "about": "Part of a network of reactions for the thermal atomic layer deposition of CoSi2 on itself. The slab was cut from the crystal at rev-vdW-DF2's lattice (a = 5.349 Å), and is 10.7 Å thick, with its lowest 50% of atoms held and Si outermost. In rev-vdW-DF2 it had the lowest surface energy of 18 endings of 9 low-index faces that aren't polar, each in its smallest cell, at chemical potentials midway between those of the film's equilibria with its two neighbouring solids. In rev-vdW-DF2's tests of this slab with Cl, CO and an adatom, a finer k-mesh than the energies' moved an energy of adsorption by up to 0.02 eV (1.6%), a wider cell (where the site was the same) by 0.01 eV (1.2%), and more held layers by 0.09 eV (7.5%), where the percentages are of those energies' mean size.", "method": "Plane-wave PAW DFT in our DFT code. rev-vdW-DF2 made the structures and vibrations, from starts that learned potentials proposed, and r²SCAN+rVV10, optB88-vdW and RPBE are single points on those structures. optB88-vdW is close kin to rev-vdW-DF2, so their agreement shows little. RPBE has no dispersion, so it binds large fragments too weakly, to the slab and to each other. A star marks what is adsorbed. Energies are electronic, with no zero-point energy unless they say so. PET-MAD ran with D3 dispersion. The slab is Co36Si72, with its lowest 54 atoms held, in a cell of 1.12 nm² by 25 Å, with a dipole correction. Its k-mesh is 2×2 shifted for structures and 3×3 shifted for energies, which are extrapolated from a Gaussian smearing of 0.2 eV. Each energy had a search for lower electronic states. rev-vdW-DF2's also tested for a magnet, and the other methods have spin only where it found one. In a bond or a structure the slab's atoms are marked (s) and the layer's (l), and z is from the slab's highest atom under the layer alone. Atoms count as bonded within 1.22 times the sum of their covalent radii plus 0.1 Å, and hollows of different stacking aren't told apart. Wavenumbers are with the slab held still, so by the reduced mass the stretch of a bond to one of its atoms is too low, by up to about half where that atom is much the lighter. The layer is held still too, so the stretch of a heavy atom's bond to one of its light atoms can be several times too low. The layer's copies are spectators, and whatever the equation names is added to them. Every structure has that same count, which stay whole on the slab but are arranged anew, and its energy is taken against the layer alone, as its own search arranged it, which needn't be the lowest way. What is added can squeeze the spectators into the rest of a small cell, which can cost more than on a wide face at this coverage. Only a metal atom that is added, bare or in a complex, may bond to spectators, and not if one of its ligands is their like. Any other bond to one counts as another species, and so as another step. Whether such a layer would form, or last at a process's temperature, isn't tested here.", "the_layer_alone_in_rev-vdW-DF2": {"copies_by_their_bonds": {"H to 1 Co and 1 Si": 9, "H to 1 Si": 3}}, "known_errors": ["Against 9 binding energies of H, O and small molecules on Ru, Rh and Ir, derived from measurements, the mean absolute error was 0.33 eV (29% of the mean size) in rev-vdW-DF2, 0.49 (43%) in r²SCAN+rVV10, 0.33 (29%) in optB88-vdW and 0.29 (25%) in RPBE. In rev-vdW-DF2, all of them were too strong. RPBE's error is mostly that of NH₃ and two alkanes, which it binds too weakly or not at all. In rev-vdW-DF2, 7 differences between them of over 0.2 eV (0.61 on average) were 25% off, and 100% had the right sign. So rev-vdW-DF2 missed our pass mark (0.2 eV and 25%, with differences under 50% off and 85% right in sign). Trends between faces are barely tested. No measured case had a halogen, a precursor or a large ligand, or was on Mo or a compound.", "In all 26 whole reactions that were checked against tabulated enthalpies (of metal halides, carbonyls and RuO₄), all four methods put the way from the gaseous precursor to the film too far uphill, by a mean 1.6 to 1.9 eV a molecule (47% to 57% of the mean size). Their spread doesn't show this error, and how it's shared among the steps is unknown.", "That check is of clean faces. Among spectators only two values were checked, water's binding among O on Ru and CO's barrier to burning among O on Rh (with 0.44 of a layer, against the measured 0.5), and the mean absolute error was 0.18 eV (20% of the mean size) in rev-vdW-DF2, 0.33 (37%) in r²SCAN+rVV10, 0.18 (21%) in optB88-vdW and 0.27 (30%) in RPBE. These are too few for a pass.", "A lower arrangement may exist. A fragment that is no step's reactant has seldom had such a start.", "Of 161 random states and tops on covered faces, a search twice as long from another seed found one lower by over 0.1 eV for 29 (18%), by 1.12 eV at most, and only a higher one for 25. It found one for 1 of the 2 that had none.", "In 14 random cases with no spin in the narrower cells, VASP's r²SCAN+rVV10 gave the saddles' heights over their two ends within 0.008 eV of this program's on average (1.0% of their mean size), and 0.04 eV at worst."], "search": "The learned potential PET-MAD relaxed 56 starts, and then 32 changes to the lowest. The starts brought the free molecule down onto the layer or into a hole in it, or took its poses from the clean face, so a lower form may lie behind a barrier. Some were set aside, as it broke up (1 start). Another learned potential relaxed the lowest again. DFT relaxed 4 of the proposed structures.", "reaction": "CoCl2(g) → CoCl2*", "its_energy_eV": {"covered": {"rev-vdW-DF2": -3.53, "r²SCAN+rVV10": -2.98, "optB88-vdW": -3.33, "RPBE": -2.24, "range": "1.29 eV, 43% of their mean size (0.55 eV without RPBE)", "signs": "agree"}, "clean": {"rev-vdW-DF2": -3.55, "r²SCAN+rVV10": -2.99, "optB88-vdW": -3.37, "RPBE": -2.37}}, "rise_from_the_clean_face_eV": {"rev-vdW-DF2": 0.03, "r²SCAN+rVV10": 0.01, "optB88-vdW": 0.04, "RPBE": 0.13, "range": "0.12 eV, of values near zero (0.03 eV without RPBE)", "signs": "too near zero to tell"}, "entrance": "PET-MAD pressed the molecule through the layer onto the slab and lifted it off in several ways, and DFT relaxed only the highest point of the lowest one or two, with the height of its centre held and springs that keep its bonds from stretching far, which can raise it. A point whose layer then moved by over 0.8 Å is passed over, so the easiest way in may be lower. It lay 2.5 Å from the slab, and at -0.92 eV against the free molecule in rev-vdW-DF2. So no clear barrier over the gas was seen, but the potential may hide one further in.", "in_rev-vdW-DF2": {"bonded": "Co to 3 Co and 4 Si; Cl to 1 Si (×2); Co to a spectator's H", "bonded_on_the_clean_face": "Co to 3 Co and 4 Si; Cl to 1 Si (×2)", "bonds_to_the_slab_Å": {"Co1–Si(s)": [2.28, 2.35, 2.42, 2.44], "Co1–Co(s)": [2.56, 2.58, 2.62], "Cl2–Si(s)": [2.21], "Cl3–Si(s)": [2.21]}, "own_bonds_Å": {"Co1–Cl2": 2.43, "Co1–Cl3": 2.43}, "bader_charge_e": -1.12, "bader_charges_e": {"Co1": 0.16, "Cl2": -0.64, "Cl3": -0.64}, "work_function_eV": {"the_layer_alone": 4.57, "with_it": 4.82}, "to_the_nearest_spectators_Å": ["Co1–H(l) 1.65", "Co1–H(l) 2.96", "Co1–H(l) 2.97"], "structure_Å": "Co1 0.00 0.00 0.73; Cl2 -0.09 -1.98 2.15; Cl3 1.67 1.03 2.16; Si(s) 0.08 -0.05 -1.61; Co(s) -1.80 -1.14 -0.73; Co(s) 1.92 -1.10 -0.67; Co(s) 0.10 2.11 -0.71; Si(s) 2.04 1.10 -0.01; Si(s) 0.06 -2.29 -0.04; Si(s) -1.85 1.06 -0.06; H(l) -1.28 0.74 1.48; H(l) -2.54 -1.52 0.69; H(l) 0.08 2.97 0.71"}, "run_times": ["a search for a fragment's layers with the learned potential PET-MAD (134 atoms): 1,707 s on 16 vCPUs (AMD EPYC).", "anneals by molecular dynamics, and relaxations with a learned potential, and not DFT (120 atoms): 94 s on one shared H100.", "relaxations with a learned potential, and not DFT, 2 runs (120 to 123 atoms): 1 s each on one shared H100.", "rev-vdW-DF2 relaxation of a slab in our DFT code, 9 runs (120 to 123 atoms): 44 to 141 s each on 16 vCPUs (AMD EPYC, Intel Xeon).", "rev-vdW-DF2 single point on a slab in our DFT code, with a search for lower electronic states, 5 runs (120 to 123 atoms): 33 to 437 s each on 16 vCPUs (AMD EPYC, Intel Xeon).", "a search for a fragment's poses with the learned potential PET-MAD (111 atoms): 1,272 s on 16 vCPUs (AMD EPYC).", "a search for a fragment's poses among spectators with the learned potential PET-MAD (123 atoms): 655 s on 16 vCPUs (Intel Xeon).", "r²SCAN+rVV10 single point on a slab in our DFT code, with a search for lower electronic states, 3 runs (120 to 123 atoms): 138 to 171 s each on 16 vCPUs (AMD EPYC).", "optB88-vdW single point on a slab in our DFT code, with a search for lower electronic states, 3 runs (120 to 123 atoms): 42 to 106 s each on 16 vCPUs (AMD EPYC, Intel Xeon).", "RPBE single point on a slab in our DFT code, with a search for lower electronic states, 3 runs (120 to 123 atoms): 36 to 43 s each on 16 vCPUs (AMD EPYC).", "rev-vdW-DF2 force constants of an adsorbate by finite differences in our DFT code (123 atoms): 468 s on 16 vCPUs (Intel Xeon).", "rev-vdW-DF2 relaxation with a molecule's height held in our DFT code, with the learned potential PET-MAD choosing the steps (123 atoms): 424 s on 16 vCPUs (AMD EPYC).", "rev-vdW-DF2 single point on a slab in our DFT code, with a search for lower electronic states (123 atoms): 327 s on 32 vCPUs (AMD EPYC).", "r²SCAN+rVV10 single point on a slab in our DFT code, with a search for lower electronic states (123 atoms): 1,354 s on 32 vCPUs (AMD EPYC).", "optB88-vdW single point on a slab in our DFT code, with a search for lower electronic states (123 atoms): 441 s on 32 vCPUs (Intel Xeon).", "RPBE single point on a slab in our DFT code, with a search for lower electronic states (123 atoms): 391 s on 32 vCPUs (AMD EPYC)."]}